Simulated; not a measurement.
{"material": "amorphous Sb₂₁Ga₆Te₇₃", "family": "chalcogenide glasses", "design": {"Ge": 0, "As": 0, "Sb": 21, "Si": 0, "Ga": 6, "chalcogens": {"Te": 100}}, "nominal_atomic_percent": {"Sb": 21, "Ga": 6, "Te": 73.0}, "method": "One small cell of this glass, which a learned potential quenched from the melt. r²SCAN-D3 in the DFT code relaxed the atoms without spin, in a cell whose volume the potential had set, and HSE06 was run on the result. A gap lies between a cell's highest filled and lowest empty levels at Γ. The gap without tail states leaves about four orbitals per hundred atoms out of each band. The formation energy is from the elements' crystals, with no correction. The quench is many orders of magnitude faster than any real melt's, and the glass has no hydrogen or pores, so a deposited film may be denser or lighter. This composition may crystallise or unmix when it is really melted. In tests r²SCAN-D3 lowered the potential's resting cells by 20 to 75 meV/atom, so the potential's structures are approximate. No glass with Sb and without Ge was compared with measurements. In such selenides this potential has given Sb four Se at 2.72 Å, where measured Ge–Ga–Sb–Se glasses have three at 2.58 Å, so this network may be its artefact.", "check_against_measurements": "None of these values has been checked against measurements.", "atoms_in_the_cell": {"Ga": 5, "Sb": 17, "Te": 60}, "shows_crystalline_order": false, "formation_energy_ev_per_atom": -0.025, "r2scan_gap_ev": 0.514, "r2scan_gap_without_tail_states_ev": 0.932, "hse06_gap_ev": 0.795, "hse06_gap_without_tail_states_ev": 1.234, "relaxation": {"converged": true, "steps": 9, "energy_change_ev": -2.159, "largest_force_left_ev_per_angstrom": 0.05}, "structure_from_the_learned_potential": {"cubic_cell_side_angstrom": 14.147, "positions_angstrom": {"Ga": [[4.163, 1.165, 5.665], [8.26, 1.515, 10.785], [2.379, 3.932, 7.375], [14.131, 3.0, 12.194], [3.466, 7.732, 6.737]], "Sb": [[11.961, 14.037, 10.984], [4.052, 8.737, 1.809], [11.508, 11.736, 7.192], [6.941, 5.615, 11.409], [12.83, 3.576, 4.543], [0.157, 1.051, 7.688], [7.871, 11.34, 8.944], [10.486, 3.984, 12.141], [10.764, 9.137, 0.932], [13.031, 7.337, 12.771], [7.935, 0.869, 5.212], [2.383, 13.013, 2.912], [6.721, 1.611, 0.066], [4.637, 5.034, 0.392], [13.521, 7.658, 6.35], [13.927, 11.509, 0.281], [4.544, 12.403, 10.998]], "Te": [[10.786, 11.028, 11.75], [7.813, 8.668, 14.037], [5.533, 12.82, 8.406], [5.972, 2.019, 7.446], [7.731, 3.429, 3.961], [2.725, 10.028, 7.86], [12.978, 1.169, 1.307], [13.574, 12.977, 2.971], [12.05, 0.575, 5.712], [5.557, 14.04, 3.805], [2.213, 4.014, 11.291], [10.246, 2.263, 7.219], [1.747, 7.104, 4.892], [7.077, 11.836, 12.112], [4.001, 5.76, 8.437], [2.676, 11.6, 0.378], [8.007, 4.67, 13.839], [9.74, 7.744, 4.582], [13.075, 6.134, 3.187], [2.604, 2.061, 9.323], [3.256, 3.531, 4.833], [9.922, 10.3, 3.392], [10.476, 4.832, 6.055], [0.491, 7.968, 8.964], [9.085, 7.406, 7.984], [9.882, 1.279, 12.934], [2.772, 10.569, 4.307], [13.608, 9.056, 1.66], [1.891, 5.712, 0.816], [12.755, 4.405, 13.998], [5.584, 10.947, 5.069], [13.961, 4.402, 7.075], [13.895, 12.745, 9.133], [13.409, 10.429, 5.492], [6.02, 4.717, 6.433], [5.292, 6.329, 2.811], [6.499, 10.029, 2.415], [9.571, 13.923, 9.181], [4.996, 8.185, 13.233], [12.505, 2.621, 10.123], [10.846, 9.416, 8.877], [3.688, 9.699, 10.461], [6.597, 8.58, 8.618], [4.205, 2.332, 1.205], [10.65, 12.049, 0.245], [9.621, 13.969, 3.008], [10.407, 6.238, 2.242], [10.013, 2.528, 2.44], [1.12, 2.55, 3.164], [8.809, 7.748, 11.532], [2.173, 13.735, 6.265], [6.364, 12.913, 0.507], [5.762, 1.576, 11.571], [5.918, 7.985, 5.694], [8.537, 3.949, 9.659], [8.68, 11.547, 6.153], [0.377, 0.561, 13.189], [13.493, 10.183, 11.7], [12.722, 6.238, 10.178], [1.739, 7.318, 12.729]]}}, "structure_relaxed_by_dft": {"cubic_cell_side_angstrom": 14.147, "positions_angstrom": {"Ga": [[4.165, 1.217, 5.747], [8.251, 1.572, 10.817], [2.433, 3.917, 7.404], [14.036, 3.159, 11.99], [3.59, 7.727, 6.887]], "Sb": [[11.891, 14.101, 11.011], [3.888, 8.345, 1.893], [11.58, 11.876, 7.015], [6.922, 5.42, 11.641], [12.961, 3.702, 4.575], [0.07, 1.19, 7.806], [7.987, 11.493, 8.815], [10.462, 4.02, 12.212], [11.07, 9.271, 1.012], [13.162, 7.57, 12.659], [8.004, 0.693, 5.179], [2.325, 13.313, 2.83], [6.678, 1.377, 0.125], [4.46, 4.714, 0.364], [13.549, 7.64, 6.294], [14.139, 11.627, 0.175], [4.311, 12.558, 10.946]], "Te": [[11.036, 10.838, 11.784], [7.813, 8.471, 0.02], [5.424, 12.677, 8.301], [6.054, 1.866, 7.531], [7.592, 3.227, 3.823], [2.581, 9.931, 7.957], [13.145, 1.512, 1.291], [13.563, 13.169, 2.714], [12.29, 0.723, 5.574], [5.428, 14.002, 3.706], [2.146, 4.168, 11.162], [10.235, 2.226, 6.876], [1.904, 7.302, 4.938], [6.762, 11.713, 12.004], [4.114, 5.66, 8.467], [2.866, 11.862, 0.352], [8.154, 4.552, 13.986], [9.451, 7.344, 4.467], [13.19, 6.241, 3.221], [2.606, 2.04, 9.351], [3.471, 3.633, 4.937], [9.705, 9.995, 3.307], [10.555, 4.917, 6.215], [0.546, 7.893, 8.927], [9.237, 7.495, 8.192], [9.891, 1.305, 12.928], [2.425, 10.845, 4.302], [13.937, 9.255, 1.694], [1.777, 5.348, 0.969], [12.762, 4.374, 13.968], [5.258, 11.283, 4.864], [14.031, 4.486, 7.13], [13.838, 12.774, 9.018], [13.112, 10.406, 5.194], [6.251, 4.511, 6.601], [5.386, 6.044, 2.697], [6.239, 9.718, 2.735], [9.439, 14.027, 9.119], [5.038, 8.285, 13.433], [12.331, 2.644, 10.027], [10.938, 9.621, 8.777], [3.372, 9.803, 10.631], [6.692, 8.469, 8.819], [4.026, 2.009, 1.03], [10.796, 12.005, 0.204], [9.641, 13.879, 3.009], [10.589, 6.137, 2.279], [10.035, 2.475, 2.494], [1.326, 2.783, 3.27], [8.659, 7.748, 11.623], [2.112, 13.883, 6.314], [6.541, 12.661, 0.416], [5.78, 1.544, 11.624], [6.02, 8.354, 6.058], [8.503, 3.999, 9.711], [8.535, 11.566, 6.04], [0.132, 0.636, 12.998], [13.801, 10.208, 11.564], [12.52, 6.328, 10.223], [1.828, 7.06, 12.823]]}}, "run_times": ["a learned potential's quench at 0.5 K/ps in LAMMPS, 4 melts to a run, 4 runs (400 atoms): 5,976 to 7,506 s each on 4 vCPUs (AMD EPYC).", "a learned potential's quench of 6 small cells in LAMMPS (81 atoms): 213 s on 4 vCPUs (AMD EPYC).", "r²SCAN-D3 relaxation, 6 runs (81 to 82 atoms): 97 to 754 s each on 16 vCPUs (AMD EPYC).", "r²SCAN-D3 single point, 6 runs (81 to 82 atoms): 11 to 35 s each on 16 vCPUs (AMD EPYC, Intel Xeon).", "HSE06 single point, 6 runs (81 to 82 atoms): 33 to 52 s each on 16 vCPUs (AMD EPYC)."]}